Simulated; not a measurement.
{"material": "amorphous Al₆₈Hf₁₉Si₁₃ oxide", "nominal_atomic_percent": {"Al": 25.56, "Hf": 7.14, "O": 62.41, "Si": 4.89}, "how_its_cells_were_made": "The learned potential PET-MAD-S 1.6 cooled 6 melts of about 102 atoms (starting temperature 2900 to 3600 K) at 63 to 79 K/ps, with its pressure corrected to DFT's, to 45% of their starting temperature, and then to 300 K in a few ps. VASP, in r²SCAN+rVV10 without spin, then relaxed each glass's atoms and volume at 0 K. Springs kept the hot anions from pairing. So fast a quench leaves more disorder than a real glass has, and the composition may really crystallise or unmix.", "cell": "Number 3 of 6. One cell's values scatter about the glass's.", "atoms_in_the_cell": {"Al": 26, "Hf": 7, "O": 63, "Si": 5}, "structure": {"method": "A learned potential's quench, last relaxed in r²SCAN+rVV10 by our DFT code.", "cubic_cell_side_angstrom": 10.577, "positions_angstrom": {"Al": [[8.19, 1.42, 0.64], [6.32, 10.1, 1.61], [0.8, 8.96, 7.28], [6.99, 0.39, 8.88], [10.32, 0.18, 9.24], [9.06, 5.98, 2.84], [0.41, 9.02, 1.48], [5.85, 3.38, 1.84], [1.15, 1.13, 6.64], [6.82, 4.02, 4.79], [3.22, 8.28, 5.13], [4.53, 1.11, 0.37], [9.03, 0.2, 3.36], [6.67, 1.69, 6.63], [2.46, 0.71, 3.84], [0.87, 1.94, 1.02], [8.78, 9.69, 6.54], [5.33, 1.45, 4.01], [2.42, 6.0, 4.01], [9.02, 3.33, 2.46], [7.17, 4.53, 10.48], [9.24, 5.49, 5.62], [9.82, 8.03, 9.45], [7.4, 6.72, 6.97], [0.04, 8.22, 4.34], [4.95, 3.03, 9.04]], "Hf": [[3.43, 3.79, 6.14], [0.99, 5.58, 0.76], [5.2, 6.79, 2.58], [2.51, 6.72, 8.1], [2.99, 3.47, 2.57], [6.37, 9.36, 5.0], [1.96, 3.27, 9.1]], "O": [[8.12, 7.87, 9.9], [3.65, 2.01, 4.16], [4.89, 4.72, 2.51], [6.34, 0.8, 0.18], [0.8, 7.68, 8.54], [6.33, 7.79, 3.81], [2.45, 4.24, 4.39], [2.7, 5.63, 6.44], [10.03, 1.48, 6.37], [10.34, 9.45, 10.51], [8.13, 4.45, 9.09], [0.73, 7.35, 1.43], [7.67, 0.35, 7.2], [5.88, 9.62, 8.65], [10.03, 4.75, 1.95], [2.29, 8.29, 6.63], [8.68, 7.37, 1.92], [7.61, 3.19, 1.18], [3.72, 7.76, 1.75], [3.69, 1.93, 9.69], [5.61, 3.79, 10.47], [6.85, 5.96, 0.86], [3.98, 6.81, 4.26], [4.5, 2.24, 1.72], [9.99, 6.12, 9.93], [9.75, 2.05, 1.37], [3.88, 7.9, 8.77], [3.34, 9.64, 3.65], [6.37, 2.76, 3.48], [9.73, 6.64, 4.35], [7.64, 8.31, 6.31], [4.42, 10.17, 1.18], [0.13, 4.01, 8.51], [1.93, 9.87, 1.5], [1.07, 10.57, 7.95], [8.24, 10.22, 4.79], [1.74, 1.72, 2.55], [5.36, 3.65, 5.77], [10.28, 9.49, 3.08], [7.44, 5.48, 5.71], [6.35, 8.38, 1.25], [9.19, 6.06, 7.37], [1.65, 7.57, 4.24], [2.09, 2.53, 7.11], [1.77, 3.46, 0.74], [8.04, 0.16, 1.9], [10.3, 8.94, 5.87], [8.62, 0.86, 9.62], [5.87, 10.51, 3.26], [9.55, 9.35, 8.17], [8.08, 4.59, 3.46], [10.07, 4.0, 5.42], [2.31, 5.41, 2.31], [4.83, 8.67, 6.26], [6.14, 2.0, 8.29], [3.81, 4.01, 8.19], [5.63, 0.78, 5.58], [9.33, 2.01, 3.81], [1.62, 0.32, 5.23], [6.04, 6.93, 7.96], [2.11, 5.36, 9.63], [7.8, 2.78, 5.78], [0.82, 1.55, 9.9]], "Si": [[9.38, 2.55, 5.4], [9.56, 5.1, 8.72], [5.2, 8.34, 7.94], [3.32, 9.28, 2.0], [7.58, 7.45, 0.74]]}}, "density": {"method": "The volume that VASP's r²SCAN+rVV10 gave after the learned potential's quench.", "known_error": "It was 4% from the measured density (root mean square) in 45 oxide glasses and dense films.", "g_per_cm3": 4.35}, "thermal_conductivity": {"method": "Calculated by the harmonic theory of Allen and Feldman, in r²SCAN+rVV10 without spin, by our plane-wave PAW DFT code. That relaxed the cell's atoms again at its volume, to 0.003 eV/Å, and found its force constants by perturbation theory, at 500 eV and Γ. They were interpolated to 4×4×4 wavevectors, with the long-ranged forces of the Born charges. A mode's diffusivity sums its couplings to the others by the heat flux, and we gave that sum's delta function a Gaussian's standard deviation of 1.4 meV, which is four spacings of the lower half of the modes. The modes have Bose–Einstein statistics, and the structure is frozen at every temperature. Anharmonicity, the long free paths of sound waves, any electrons' heat and a film's interfaces are left out.", "known_error": "It usually reads low, and it failed its check on films. For about 55 bulk oxide glasses at room temperature, it gave a median 0.8 of the measured value, and 0.65 to 1.1 for eight in ten. About a quarter of those were measured as diffusivities, which we multiplied by our own heat capacities. For 19 oxide and nitride films the median was 0.8 too, but that range was 0.5 to 1.6, and it predicted the changes between one laboratory's films no better than assuming none. In–Zn and In–Ga–Zn oxides read 0.45 to 0.75, and no oxide of Hf or Zr could be checked. Other temperatures are nearly unchecked, and the cold values can be much lower still, as Si₃N₄'s was at 100 K.", "at_300_k_w_per_m_k": 1.03, "along_x_y_and_z_at_300_k_w_per_m_k": [0.94, 1.05, 1.1], "by_temperature_w_per_m_k": {"100 K": 0.414, "150 K": 0.636, "200 K": 0.807, "250 K": 0.935, "300 K": 1.03, "400 K": 1.15, "500 K": 1.22, "600 K": 1.27}}, "dielectric_response": {"method": "Perturbation theory in r²SCAN+rVV10 by our DFT code, on a shifted 2×2×2 mesh, with the ions' part from the harmonic modes at Γ. One soft mode can dominate that part in a cell.", "known_error": "These weren't themselves checked against measurements. In 356 oxide cells both constants were a median 2% above those of a method in VASP, whose static constant erred by about 25% against measured oxides. That one was 1.6 to 1.8 times too high for five of nine films with much La or Zr, and only 0.4 to 0.6 of the four highest measured constants, those of Nb₂O₅, SrTa₂O₆, LaLuO₃ and a bismuth borate.", "electronic_dielectric_constant": 2.99, "static_dielectric_constant": 9.93, "mean_born_charges_e": {"Al": 2.82, "Hf": 4.48, "O": -1.91, "Si": 3.2}}, "run_times": ["r²SCAN+rVV10 relaxation, perturbation theory with a field and Allen–Feldman sums in our DFT code (101 atoms): 445 s on 16 vCPUs (AMD EPYC)."]}